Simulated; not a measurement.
{"property": "binding of a point defect to a dislocation", "host": "GaP", "host_structure": "zinc-blende", "dislocation": "Lomer edge dislocation", "burgers_vector": "1/2⟨110⟩, 3.86 Å long", "line": "⟨110⟩", "glide_plane": "{001}", "core": "P core", "form": "5/7 ring (rings as seen along the line)", "defect": "Ga in place of P", "series": ["Substitutes for P, and its vacancy, at the Lomer edge dislocation (P core) in GaP, by defect", "Ga in place of P at the dislocations of GaP, by dislocation"], "definition": "The defect's energy in the perfect crystal less that at its best place found at the core, each over the same cell without it, so that a positive value means attraction. The defect is defined by the atoms added and removed, and may take any shape. The main value has the Fermi level at the middle of each method's own gap, and on each side the charge that HSE06 makes stable there, among those found. The cores' own bands keep their filling.", "cell": "A periodic cell of 560 atoms, 15.4 Å long along the line, has two straight dislocations of opposite sign. Each lies 19 Å from the nearest other, and the cell was strained to cancel its mean stress, except along the line. The two cores are chemically unlike, and can carry opposite charges, which shifts each one's electrostatic potential. One dislocation takes the defect.", "method": "Plane-wave PAW DFT in our DFT code, at 0 K, with no vibrations or spin–orbit coupling. Every run has a cutoff of 330 eV (the middle of its fade, and below the program's default for many elements) and Gaussian smearing of 0.01 eV. r²SCAN relaxed the structures, at its own lattice. The values in HSE06 and a dielectric-dependent r²SCAN hybrid (10.7% exact exchange, which is 1/ε∞ in r²SCAN) are single points on those. Each supercell's energy follows our DFT code's search for lower electronic states, magnetic ones included. The reference is a perfect supercell of 576 atoms with the same length along the line. Forces are under 0.02 eV/Å, at the k-point (¼, ¼, ¼). Charged cells have Kumagai and Oba's correction, with r²SCAN's static permittivity (a mean of 11.4), and the two cells are aligned by the potential at the atoms farthest from the cores. A charge counts only where our own test finds its carriers bound to the defect, and not spread through the cell or along a core. A carrier that only a hybrid's own relaxation would trap is missed.", "search": "At the core the learned potential PET-MAD made 57 relaxations, from unlike sites and from random leaps. At each charge of the main search another learned potential relaxed 37 starts. DFT relaxed 22 structures: the lowest of those and some sites picked for their strain or bonding, and at other charges its own lowest and some with a bond opened. The perfect crystal was searched likewise, with 15 in DFT.", "known_errors": "This kind of calculation missed its small check against measurements. In Si, r²SCAN binds neutral O 44% and neutral B 90% more strongly than measured, and neutral Au 53% more weakly, though measurements average over sites. A weaker check of sites, mostly against images of nitride alloys, passed with 9 of 10: in eight cases in GaN, AlN and diamond (four from one experiment) r²SCAN puts the solute on the observed side of the core, as its size alone would, and in GaN it picks the dislocation that gathers more Al, but not the one that gathers more Mg. Binding energies in other hosts, and the charge levels, are unchecked. In 15 repeats, a cell with 1.8 times the atoms changed r²SCAN's binding by 0.025 eV (3%) on average, and by up to 0.08 eV (20%) for a charged dopant in GaAs. In 5, a longer line changed it by 0.016 eV (1%) on average. In 29 random cases, two searches from different seeds, one twice as wide and neither with exchanges of atoms, gave main values within 0.05 eV in 25. For a vacancy and an interstitial in SiC they differed by 0.6 and 0.7 eV (19 and 66%). In 6 cases the energy at some charge differed by over 0.1 eV, so the other charges and the levels are less sure. On 67 bindings in 14 semiconductors, r²SCAN in VASP differed by 0.024 eV (2%) on average, and at most by 0.18 eV (43%), for Cu in InP. That leaves out five in which VASP ended in another spin state, and those in which it gave no value. In 58 tests of r²SCAN, PBEsol and RPBE on small cells, these settings gave forces within 0.5% of those at 600 eV with the default cores.", "doubts": ["A charged defect's binding here includes the electrostatic potential of a charged line, which depends on the distance to the other core, and in a real crystal on its screening.", "Some of these results are doubtful; see the notes after them."], "charge": {"at_the_core": -2, "in_the_perfect_crystal": -1}, "binding_energy_eV": {"r²SCAN": 1.72, "HSE06": 1.71, "dielectric-dependent r²SCAN hybrid": 1.76}, "by_charge": {"+2": {"r²SCAN at the core": "leaves holes in a band", "r²SCAN in the perfect crystal": "4 Ga at 2.39–2.72 Å, 0.0 μB, and metastable, as freeing carriers to a band gains 0.25 eV"}, "+1": {"r²SCAN at the core": "not calculated", "r²SCAN in the perfect crystal": "4 Ga at 2.51–2.52 Å, 3.0 μB"}, "0": {"r²SCAN at the core": "1 P + 3 Ga at 2.33–2.51 Å, 0.0 μB", "r²SCAN in the perfect crystal": "4 Ga at 2.35–2.57 Å, 0.0 μB", "binding_eV": {"r²SCAN": 1.3, "HSE06": 1.3}}, "−1": {"r²SCAN at the core": "1 P + 3 Ga at 2.34–2.41 Å, 1.0 μB", "r²SCAN in the perfect crystal": "4 Ga at 2.36–2.50 Å, 1.0 μB", "binding_eV": {"r²SCAN": 1.46, "HSE06": 1.51}}, "−2": {"r²SCAN at the core": "3 Ga + 1 P at 2.31–2.36 Å, 0.0 μB", "r²SCAN in the perfect crystal": "4 Ga at 2.33–2.34 Å, 0.0 μB", "binding_eV": {"r²SCAN": 1.74, "HSE06": 1.81}}}, "charge_levels": {"about": "Transitions between the charges that count, in eV above the perfect crystal's valence edge, so with no shallow, hydrogen-like ones. HSE06 has only the charges that r²SCAN makes stable, or nearly so, in or near its gap, at the core or in the crystal. The core's are given only within the window in which the clean core stays neutral, as judged by the clean array's bands and by opening a bond to trap two carriers.", "r²SCAN": {"crystal's_gap": 1.85, "in_the_perfect_crystal": {"+1/0": 0.35, "0/−1": 0.47, "−1/−2": 0.95}, "window": [0.34, 1.14], "at_the_core": {"−1/−2": 0.66}, "binding_eV_with_the_Fermi_level_at_the_window's_ends": [1.33, 1.74]}, "HSE06": {"crystal's_gap": 2.23, "in_the_perfect_crystal": {"+1/0": 0.59, "0/−1": 0.73, "−1/−2": 1.22}, "window": [0.37, 1.59], "at_the_core": {"0/−1": 0.52, "−1/−2": 0.92}, "binding_eV_with_the_Fermi_level_at_the_window's_ends": [1.08, 1.81]}}, "by_place": {"about": "r²SCAN's binding at each unlike place that it relaxed, with the charge 0 there and in the perfect crystal. It leaves out 1 where the defect didn't hold that charge or the other dislocation changed, which may be lower. ", "columns": ["x from the core's middle (Å)", "y", "the clean site's volume (% over the crystal's)", "nearest atoms", "binding (eV)"], "rows": [[-1.0, 1.0, 0.9, "1 P + 3 Ga at 2.33–2.51 Å", 1.3], [-4.5, 0.5, 3.4, "4 Ga at 2.41–2.56 Å"], [8.4, 0.4, 1.9, "4 Ga at 2.44–2.58 Å", 1.11], [0.0, 4.1, -10.9, "4 Ga at 2.30–2.45 Å", 0.5], [-9.7, -7.7, -0.1, "4 Ga at 2.35–2.57 Å", 0.25, "between the dislocations"]]}, "structures_in_r²SCAN": {"about": "Of the main states. Atoms are given in Å from the guest, with z along the line, and at the core y normal to {001}. The crystal's nearest neighbours are 2.36 Å apart. A Löwdin charge depends on its basis, and suits only a comparison of the two places.", "clean_core": {"period_ang": 3.86, "in_7.71_ang_of_line": {"rings_of_3_4_5_or_7_atoms": {"5": 4, "7": 4}, "atoms_without_their_four_usual_neighbours": {"P bonded to 3 Ga and 1 P": 4}}, "shortest_and_longest_bonds_ang": {"Ga–P": [2.26, 2.55], "P–P": [2.24, 2.24]}, "least_and_greatest_bond_angle_deg": [94, 128]}, "at_the_core": {"ang_from_the_core's_middle": 1.5, "side": "the extra half-plane's (compressed)", "clean_site's_Voronoi_volume_percent_over_the_crystal's": 0.9, "clean_site's_neighbours": {"Ga": 3, "P": 1}, "electron's_potential_energy_at_the_clean_site_over_the_far_atoms'_eV": -0.92, "nearest_atoms": "3 Ga + 1 P at 2.31–2.36 Å", "ang_off_its_site": 0.08, "host_atoms_that_moved_over_0.3_bonds": 0, "Lowdin_charge_e": -0.26, "moment_added_to_the_cell_muB": 0.0, "charge_correction_eV": 0.26, "atoms": ["Ga 0.00 0.00 0.00", "Ga -1.37 -1.86 0.00", "P 2.34 0.07 0.00", "Ga -0.57 1.31 -1.88", "Ga -0.57 1.31 1.88", "P -3.58 -0.44 0.00", "Ga 2.76 1.36 -1.89", "Ga 2.76 1.36 1.89", "P 1.09 2.89 -1.94", "P 1.09 2.89 1.94", "P -0.02 0.11 -3.88", "P -0.02 0.11 3.88", "P -1.11 -3.22 -1.95", "P -1.11 -3.22 1.95", "P -2.48 2.59 -1.95", "P -2.48 2.59 1.96", "Ga 3.74 -1.74 0.00"]}, "in_the_perfect_crystal": {"nearest_atoms": "4 Ga at 2.36–2.50 Å", "ang_off_its_site": 0.07, "host_atoms_that_moved_over_0.3_bonds": 0, "Lowdin_charge_e": -0.25, "moment_added_to_the_cell_muB": 1.0, "guest's_Hirshfeld_moment_muB": 0.23, "charge_correction_eV": 0.07, "atoms": ["Ga 0.00 0.00 0.00", "Ga 2.20 0.84 -0.11", "Ga -0.07 -2.36 -0.12", "Ga -1.20 0.85 1.85", "Ga -1.19 0.83 -2.04", "P 1.06 -3.14 1.84", "P -0.06 0.04 3.79", "P 3.32 0.04 1.85", "P 2.24 3.21 -0.05", "P 3.36 0.03 -2.00", "P -0.02 0.01 -3.91", "P -2.28 -3.18 -0.06", "P 1.09 -3.18 -2.01", "P -3.42 0.03 1.91", "P -1.17 3.21 1.91", "P -1.14 3.19 -1.97", "P -3.40 0.01 -1.97"]}}, "notes_on_the_results": {"doubts": ["So whatever happens over about 5 Å from a core may owe more to the cell than to a lone dislocation."]}, "run_times": ["r²SCAN relaxation of the host alone in the dipole's cell, with a search for lower electronic states, in our DFT code (560 atoms): 37 s on one H200.", "a search of a defect's sites and shapes, with the learned potential PET-MAD, 2 runs (560 to 576 atoms): 183 to 206 s each on 16 vCPUs (Intel Xeon).", "r²SCAN relaxation of the defect in the dipole's cell, with a search for lower electronic states, in our DFT code, 22 runs (560 atoms): 42 to 239 s each on one H100.", "relaxations with a learned potential, and not DFT, 9 runs (560 to 576 atoms): 3 to 10 s each on one shared H100.", "HSE06 single point of the defect in the dipole's cell, with a search for lower electronic states, in our DFT code, 3 runs (560 atoms): 82 to 90 s each on one H100.", "HSE06 single point of the host alone in the dipole's cell, with a search for lower electronic states, in our DFT code (560 atoms): 84 s on one H200.", "r²SCAN relaxation of carriers that the clean core traps, in the dipole's cell, with a search for lower electronic states, in our DFT code, 2 runs (560 atoms): 68 to 69 s each on one H200.", "dielectric-dependent r²SCAN hybrid single point of the defect in the dipole's cell, with a search for lower electronic states, in our DFT code (560 atoms): 110 s on one H100.", "dielectric-dependent r²SCAN hybrid single point of the host alone in the dipole's cell, with a search for lower electronic states, in our DFT code (560 atoms): 104 s on one H200.", "r²SCAN relaxation of the host alone in the perfect supercell, with a search for lower electronic states, in our DFT code (576 atoms): 35 s on one H200.", "r²SCAN relaxation of the defect in the perfect supercell, with a search for lower electronic states, in our DFT code, 15 runs (576 atoms): 43 to 375 s each on one H100.", "HSE06 single point of the defect in the perfect supercell, with a search for lower electronic states, in our DFT code, 5 runs (576 atoms): 95 to 954 s each on one H100.", "HSE06 single point of the host alone in the perfect supercell, with a search for lower electronic states, in our DFT code (576 atoms): 79 s on one H200.", "dielectric-dependent r²SCAN hybrid single point of the defect in the perfect supercell, with a search for lower electronic states, in our DFT code (576 atoms): 128 s on one H100.", "dielectric-dependent r²SCAN hybrid single point of the host alone in the perfect supercell, with a search for lower electronic states, in our DFT code (576 atoms): 112 s on one H200."]}